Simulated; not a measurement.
{"material": "amorphous SiO₂/largely crystalline HfO₂ with an oxide layer of 75% Nb and 25% Sn", "family": "dipole layers between amorphous silica and largely crystalline hafnia", "design": {"dopant": "Nb", "codopant": "Sn", "share": 25}, "added_cations_1e14_per_cm2": {"Nb": 5.44, "Sn": 1.81}, "method": "Learned potentials made this structure. NEP89 quenched the two films, and PET-MAD relaxed them, and then, with every mass set to 25 u, melted the middle of the stack at 5000 K, held it at 3200 K for 4.5 ps, cooled it to 1400 K in 9 ps and then to 100 K, and relaxed it. r²SCAN at 500 eV (PAW, Γ point, dipole correction) then relaxed it for up to 12 steps, towards 0.12 eV/Å. Atoms tagged 0 stayed where the potentials put them, and those tagged 2 moved as one body. The undoped stacks' and crystalline oxides' values were calculated beforehand in the DFT code, with the same PAW files. A threshold shift is the vacuum step of a blank, which is the same stack with a layer of HfO₂, less this stack's.", "check_against_measurements": "This method missed its check: for six elements, differences between mean shifts were 0.32 V off, where 0.25 was allowed and predicting no change gives 0.44. That supports a large change's direction, and not its size. The other quantities are unchecked. No measured shift was compared for Nb. No measured shift was compared for Sn.", "limits": "There is no silicon channel, gate metal or fixed charge, and the layer was put at the interface by hand. The potentials have no explicit long-range electrostatics. PET-MAD's energies favour large dipoles more than r²SCAN's do, so it probably exaggerates differences between layers. The slab's free faces can set its gap. The melt's height is fixed by an assumed volume for each oxide, which the added thickness mostly repeats.", "note": "This is one small glass. Its step scatters from glass to glass by 0.6 to 1.2 V, depending on the layer, so only the mean of many is a prediction. A state's shares are as the DFT code divides it among the atoms, and another division would give other shares.", "zero_of_the_shifts": "The blank only adds HfO₂ to HfO₂, which should shift nothing, yet its vacuum step lies 0.26 ± 0.05 V from that of the stack with no layer, for an unknown cause. So the zero of these shifts is unsure by about that much, and those from the blank were mostly more negative than the measured ones. This layer's mean shift is negative from the blank and positive from the stack with no layer, so the calculation doesn't show which way it moves a threshold.", "threshold_shift_of_all_cells_V": {"mean": -0.261, "standard_error": 0.077, "cells": 123, "mean_from_the_stack_with_no_layer": 0.012}, "r2SCAN": {"vacuum_step_hafnia_less_silica_eV": -0.564, "slab_gap_eV": 2.952, "highest_filled_state_shares": {"O": 0.95, "Si": 0.0, "Hf": 0.05, "Sn": 0.0, "Nb": 0.0}, "lowest_empty_state_shares": {"O": 0.54, "Si": 0.05, "Hf": 0.02, "Sn": 0.31, "Nb": 0.09}, "threshold_shift_V": -0.712, "largest_force_left_eV_per_angstrom": 0.048, "dopants": {"Nb": {"effective_coordination_number": 4.47, "oxygen_bond_angstrom": 1.895, "share_of_its_oxygens_on_Si": 0.16, "share_of_its_oxygens_on_Hf": 0.6}, "Sn": {"effective_coordination_number": 4.51, "oxygen_bond_angstrom": 1.988, "share_of_its_oxygens_on_Si": 0.33, "share_of_its_oxygens_on_Hf": 0.22}}, "Si_O_Si_bridges": 44, "oxygens_on_one_Si": 8, "O_O_bonds": 0}, "structure_from_the_learned_potentials": {"cell_angstrom": [10.5, 10.5, 30.0], "elements": "O O O O O O Si O Si Si Si O O O O O Si Si Si O O O O O O Si Si Si O O O Si O O O O Si O O O O Si O O O O Si Si O O Si Si O O Si O O O O O Si Si Si Si O O O Si O O O Si O O Hf O O Hf Hf Hf O O O Hf O O O O Hf O O O Hf O O Hf O O O O Hf O Hf O O Hf O O O O O O Hf Hf Hf O Hf Hf O O O Hf Hf O Hf O O O Hf O Hf O O O O O O O O Hf Hf O O Hf O O O O Sn Nb O Nb O Nb Nb Nb Sn O O O O O O O O O O O O O Nb", "tags": "010001100100101110101101100111011110100001101111011100001100000110101010222211121121122122122121222111221222211122111111122211121211212121222211111111111111111111111111111", "positions_angstrom": [[2.609, 7.785, 8.393], [2.558, 2.353, 14.332], [5.663, 5.964, 8.61], [4.306, 8.141, 6.445], [8.296, 1.01, 6.282], [8.234, 7.046, 12.539], [8.171, 0.572, 11.434], [8.242, 5.737, 7.605], [5.286, 4.387, 8.544], [9.359, 3.423, 11.83], [10.488, 8.053, 6.559], [6.395, 3.799, 7.535], [2.789, 2.144, 11.798], [2.153, 3.563, 5.825], [5.253, 3.779, 10.071], [1.286, 9.89, 9.343], [1.831, 3.442, 11.947], [8.825, 5.439, 6.119], [1.29, 8.285, 9.138], [3.838, 4.085, 7.882], [4.388, 0.907, 10.211], [3.366, 9.911, 15.995], [0.274, 1.742, 6.115], [8.324, 2.164, 11.698], [5.937, 7.979, 11.609], [6.728, 1.001, 6.612], [0.624, 3.317, 6.359], [3.344, 6.067, 12.831], [7.719, 6.97, 9.899], [9.581, 0.063, 10.798], [6.477, 1.127, 8.24], [5.645, 0.328, 9.38], [10.494, 6.527, 17.287], [6.835, 0.113, 10.531], [4.824, 3.676, 12.907], [6.797, 8.0, 7.629], [0.556, 3.481, 9.524], [1.538, 8.068, 6.041], [9.853, 0.628, 8.309], [2.889, 5.972, 6.37], [6.051, 10.086, 6.188], [1.798, 8.552, 11.916], [0.836, 1.91, 9.866], [4.785, 4.361, 5.465], [2.569, 9.952, 11.648], [1.712, 4.163, 10.464], [3.579, 0.75, 11.616], [0.153, 0.482, 9.653], [9.567, 6.902, 5.821], [9.643, 3.901, 10.265], [7.098, 6.852, 11.394], [8.491, 5.882, 13.678], [9.976, 4.324, 5.789], [4.895, 9.647, 8.51], [7.15, 6.618, 8.422], [6.222, 2.207, 5.628], [4.085, 5.72, 11.448], [1.314, 7.701, 10.629], [7.487, 4.775, 5.356], [0.604, 3.731, 7.913], [3.409, 4.463, 6.348], [5.507, 8.925, 7.191], [6.265, 3.812, 5.914], [5.193, 4.507, 11.55], [2.723, 7.537, 12.768], [0.049, 7.833, 8.211], [0.334, 3.019, 12.423], [2.859, 7.511, 6.81], [8.754, 4.484, 12.875], [9.984, 9.557, 6.21], [7.838, 10.308, 12.828], [9.77, 0.587, 6.702], [8.917, 3.625, 22.63], [1.924, 8.876, 22.637], [7.167, 10.289, 23.115], [3.667, 1.23, 24.644], [5.618, 2.158, 18.71], [10.425, 6.05, 19.241], [2.002, 4.158, 20.361], [5.419, 2.377, 24.218], [4.161, 7.154, 17.211], [3.677, 5.109, 20.972], [3.673, 8.921, 24.595], [1.24, 0.783, 19.298], [3.138, 0.662, 18.289], [1.92, 6.154, 22.827], [7.17, 6.48, 24.639], [8.516, 7.202, 19.381], [7.169, 5.039, 23.114], [1.92, 3.626, 22.633], [3.704, 7.988, 19.641], [5.422, 3.623, 22.631], [3.668, 10.289, 23.119], [5.892, 5.318, 18.067], [8.919, 8.874, 22.633], [5.601, 6.142, 15.906], [0.171, 6.48, 24.642], [5.418, 0.902, 22.83], [7.17, 1.231, 24.64], [8.905, 10.075, 18.831], [10.022, 3.013, 17.652], [6.961, 0.025, 16.708], [8.918, 2.377, 24.215], [3.67, 3.672, 24.589], [10.3, 2.194, 19.706], [1.921, 7.625, 24.219], [1.92, 0.904, 22.829], [0.169, 1.232, 24.642], [3.671, 6.478, 24.64], [3.569, 9.938, 21.052], [0.844, 4.303, 18.572], [1.946, 6.364, 19.596], [0.169, 10.29, 23.118], [3.67, 5.039, 23.114], [8.789, 3.264, 20.592], [9.94, 6.324, 14.34], [5.29, 8.978, 20.536], [3.656, 9.165, 17.776], [7.589, 1.825, 20.428], [5.853, 6.971, 20.09], [6.032, 8.635, 14.593], [5.42, 7.626, 24.215], [1.919, 2.376, 24.217], [0.168, 8.922, 24.593], [4.112, 6.081, 19.089], [1.425, 7.612, 15.368], [7.173, 9.713, 20.9], [8.919, 0.901, 22.827], [1.905, 8.39, 20.559], [5.418, 8.874, 22.631], [9.059, 8.993, 20.422], [0.368, 10.115, 20.879], [5.42, 6.151, 22.825], [3.636, 2.449, 16.468], [7.167, 8.922, 24.59], [1.698, 9.275, 18.74], [7.169, 3.673, 24.592], [0.885, 1.508, 17.337], [0.166, 3.673, 24.589], [0.169, 5.041, 23.115], [8.92, 7.626, 24.218], [8.92, 6.153, 22.828], [0.093, 4.766, 20.993], [7.266, 0.794, 18.705], [9.046, 8.812, 15.386], [0.8, 10.492, 14.967], [0.452, 8.816, 12.767], [5.427, 9.783, 18.698], [2.271, 1.043, 15.833], [7.286, 8.932, 15.983], [5.181, 4.223, 15.762], [0.607, 5.672, 15.783], [4.212, 5.978, 14.208], [0.274, 8.787, 14.636], [3.907, 2.425, 18.358], [7.204, 5.831, 19.328], [6.037, 9.507, 12.808], [2.326, 4.861, 15.664], [2.527, 2.249, 19.98], [8.791, 4.585, 18.876], [4.675, 0.397, 12.777], [7.293, 4.814, 20.905], [0.061, 7.584, 20.645], [3.402, 4.245, 18.613], [6.58, 5.338, 11.625], [8.298, 2.146, 17.725], [6.88, 7.486, 17.018], [7.28, 5.916, 14.75], [2.339, 4.691, 12.98], [10.153, 4.076, 15.948], [3.698, 3.839, 14.69]]}, "structure_after_r2SCAN": {"cell_angstrom": [10.5, 10.5, 30.0], "elements": "O O O O O O Si O Si Si Si O O O O O Si Si Si O O O O O O Si Si Si O O O Si O O O O Si O O O O Si O O O O Si Si O O Si Si O O Si O O O O O Si Si Si Si O O O Si O O O Si O O Hf O O Hf Hf Hf O O O Hf O O O O Hf O O O Hf O O Hf O O O O Hf O Hf O O Hf O O O O O O Hf Hf Hf O Hf Hf O O O Hf Hf O Hf O O O Hf O Hf O O O O O O O O Hf Hf O O Hf O O O O Sn Nb O Nb O Nb Nb Nb Sn O O O O O O O O O O O O O Nb", "tags": "010001100100101110101101100111011110100001101111011100001100000110101010222211121121122122122121222111221222211122111111122211121211212121222211111111111111111111111111111", "positions_angstrom": [[2.609, 7.785, 8.393], [2.836, 2.275, 14.31], [5.663, 5.964, 8.61], [4.306, 8.141, 6.445], [8.296, 1.01, 6.282], [8.476, 6.973, 12.457], [8.221, 0.521, 11.439], [8.242, 5.737, 7.605], [5.286, 4.387, 8.544], [9.478, 3.357, 11.844], [10.488, 8.053, 6.559], [6.395, 3.799, 7.535], [2.876, 2.076, 11.79], [2.153, 3.563, 5.825], [5.363, 3.721, 10.03], [1.302, 9.868, 9.331], [1.957, 3.402, 11.925], [8.825, 5.439, 6.119], [1.291, 8.269, 9.14], [3.838, 4.085, 7.882], [4.497, 0.904, 10.243], [3.813, 9.807, 15.895], [0.274, 1.742, 6.115], [8.43, 2.109, 11.719], [6.082, 7.89, 11.696], [6.728, 1.001, 6.612], [0.624, 3.317, 6.359], [3.536, 5.996, 12.782], [7.767, 6.977, 9.87], [9.631, 0.007, 10.803], [6.477, 1.127, 8.24], [5.706, 0.294, 9.386], [10.863, 6.464, 17.177], [6.925, 0.067, 10.492], [5.031, 3.578, 12.836], [6.797, 8.0, 7.629], [0.62, 3.447, 9.522], [1.538, 8.068, 6.041], [9.853, 0.628, 8.309], [2.889, 5.972, 6.37], [6.051, 10.086, 6.188], [1.947, 8.482, 11.867], [0.881, 1.871, 9.843], [4.785, 4.361, 5.465], [2.715, 9.871, 11.563], [1.81, 4.105, 10.435], [3.68, 0.692, 11.625], [0.169, 0.455, 9.644], [9.567, 6.902, 5.821], [9.726, 3.868, 10.286], [7.259, 6.798, 11.399], [8.793, 5.863, 13.632], [9.976, 4.324, 5.789], [4.895, 9.647, 8.51], [7.15, 6.618, 8.422], [6.222, 2.207, 5.628], [4.256, 5.639, 11.393], [1.345, 7.655, 10.615], [7.487, 4.775, 5.356], [0.604, 3.731, 7.913], [3.409, 4.463, 6.348], [5.507, 8.925, 7.191], [6.265, 3.812, 5.914], [5.371, 4.445, 11.503], [2.916, 7.468, 12.664], [0.049, 7.833, 8.211], [0.467, 2.971, 12.414], [2.859, 7.511, 6.81], [8.91, 4.418, 12.899], [9.984, 9.557, 6.21], [7.862, 10.267, 12.834], [9.77, 0.587, 6.702], [9.408, 3.554, 22.517], [2.415, 8.805, 22.524], [7.658, 10.218, 23.002], [4.158, 1.159, 24.531], [6.085, 2.059, 18.593], [10.904, 5.983, 19.141], [2.464, 4.067, 20.239], [5.91, 2.306, 24.105], [4.549, 7.071, 17.127], [4.146, 5.027, 20.859], [4.164, 8.85, 24.482], [1.702, 0.716, 19.217], [3.589, 0.582, 18.17], [2.411, 6.083, 22.714], [7.661, 6.409, 24.527], [8.997, 7.14, 19.288], [7.66, 4.968, 23.001], [2.411, 3.555, 22.52], [4.182, 7.892, 19.568], [5.913, 3.552, 22.518], [4.159, 10.218, 23.006], [6.334, 5.226, 17.96], [9.41, 8.803, 22.521], [5.908, 6.113, 15.825], [0.661, 6.409, 24.529], [5.908, 0.831, 22.717], [7.66, 1.16, 24.527], [9.419, 10.016, 18.74], [10.471, 2.948, 17.544], [7.405, -0.051, 16.632], [9.409, 2.306, 24.102], [4.161, 3.601, 24.476], [10.782, 2.146, 19.614], [2.412, 7.554, 24.107], [2.41, 0.833, 22.716], [0.659, 1.161, 24.529], [4.162, 6.407, 24.527], [4.054, 9.868, 20.931], [1.313, 4.238, 18.438], [2.42, 6.272, 19.482], [0.66, 10.22, 23.005], [4.16, 4.968, 23.001], [9.258, 3.213, 20.489], [10.274, 6.259, 14.238], [5.775, 8.892, 20.428], [4.085, 9.08, 17.707], [8.062, 1.769, 20.336], [6.344, 6.888, 19.976], [6.238, 8.49, 14.651], [5.911, 7.555, 24.103], [2.41, 2.306, 24.105], [0.659, 8.851, 24.48], [4.585, 5.981, 19.025], [1.819, 7.481, 15.26], [7.657, 9.646, 20.766], [9.41, 0.83, 22.714], [2.389, 8.307, 20.473], [5.908, 8.803, 22.518], [9.545, 8.913, 20.321], [0.855, 10.041, 20.784], [5.911, 6.08, 22.712], [4.11, 2.34, 16.331], [7.658, 8.852, 24.477], [2.165, 9.19, 18.651], [7.66, 3.602, 24.479], [1.347, 1.451, 17.257], [0.657, 3.602, 24.476], [0.66, 4.97, 23.002], [9.411, 7.555, 24.106], [9.411, 6.082, 22.715], [0.569, 4.699, 20.873], [7.754, 0.713, 18.635], [9.387, 8.681, 15.35], [1.195, 10.367, 15.009], [0.658, 8.792, 12.78], [5.87, 9.69, 18.59], [2.706, 0.928, 15.777], [7.626, 8.83, 15.941], [5.531, 4.198, 15.659], [0.958, 5.586, 15.687], [4.465, 5.914, 14.112], [0.622, 8.685, 14.646], [4.383, 2.336, 18.24], [7.685, 5.769, 19.171], [6.099, 9.407, 12.906], [2.68, 4.764, 15.623], [3.009, 2.166, 19.865], [9.269, 4.513, 18.746], [4.747, 0.304, 12.811], [7.786, 4.773, 20.774], [0.549, 7.509, 20.545], [3.877, 4.148, 18.505], [6.759, 5.269, 11.584], [8.763, 2.059, 17.646], [7.266, 7.424, 17.034], [7.622, 5.957, 14.734], [2.515, 4.636, 12.941], [10.497, 4.002, 15.832], [4.016, 3.75, 14.646]]}, "run_times": ["melt and quench of 2 cells with the learned potential PET-MAD, 64 runs (171 atoms): 3,361 to 6,929 s each on 4 vCPUs (AMD EPYC, Intel Xeon).", "r²SCAN relaxation, 128 runs (171 atoms): 155 to 892 s each on 16 vCPUs (AMD EPYC, Intel Xeon).", "HSE06 single point, 4 runs (171 atoms): 633 to 824 s each on 16 vCPUs (AMD EPYC, Intel Xeon)."]}